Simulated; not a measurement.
{"formula": "Ta3Mo", "space_group": "P2_1/m", "property": "orbital make-up of the electronic states", "method": {"name": "r²SCAN, with Löwdin's projections of the states", "program": "our DFT code", "known_error": "In our tests on 61 crystals, our DFT code and VASP agreed within 0.05 eV on a centre and 1 point on a share nine times in ten, but another choice of orbitals often changes a share by 10 to 60% of itself, and typically moves a centre by 0.1 eV, or by 0.3 for an early metal's d and 0.7 for a metal's p."}, "notes": ["Our DFT code projects the states on free atoms' orbitals, made orthogonal by Löwdin's method, and our own script averages over energy, so counts and shares are approximate.", "A shell's centre is the mean energy of the middle 80% of its filled states, over all its element's atoms, and its marks are the means around their 10% and 90% points. Its count includes its share of the bonds, so a formally empty shell has one too.", "Energies are from the Fermi level, and states are counted down to −17 eV. A shell may have gaps between its marks, so its centre is a mean and needn't be a level. Weight in a distant band can pull a mark far out, and the centre too.", "Densities of states are of both spins, and are converged to about 5%, except beside narrow peaks and in dips. Those at the Fermi level are averaged over about 0.1 eV, so beside a steep edge they take in its tail.", "The rest of the states lies in shells that aren't named, such as most elements' outer s, or in no orbital, as between the atoms. Most metals' empty p shells aren't projected on, so their neighbours' counts and shares take in part of that weight.", "These states are calculated without spin–orbit coupling, which would split Ta 5d."], "structure": {"cell": {"a": 5.412, "b": 4.617, "c": 5.652, "beta": 100.53}, "sites": [["Ta", "2e", 0.1091, 0.25, 0.4262], ["Ta", "2e", 0.141, 0.25, 0.9354], ["Ta", "2e", 0.6205, 0.25, 0.6908], ["Mo", "2e", 0.6265, 0.25, 0.1915]], "relaxed_in": "r²SCAN", "starting_structure": "a calculated one from the Alexandria database"}, "values": {"filled_shells": {"Ta 5d": {"electrons_per_atom": 4.0, "centre_eV": -1.93, "lower_mark_eV": -3.9, "upper_mark_eV": -0.4}, "Mo 4d": {"electrons_per_atom": 5.4, "centre_eV": -1.97, "lower_mark_eV": -3.9, "upper_mark_eV": -0.6}}, "states_at_the_fermi_level_per_eV_per_atom": 0.86, "mean_states_per_eV_per_atom_in_ranges_from_the_fermi_level": {"−1.5 to 0 eV": 1.27, "−0.3 to 0 eV": 0.98, "0 to 0.3 eV": 0.79, "0 to 1.5 eV": 0.49}, "shares_at_the_fermi_level_percent": {"Ta 5d": 69, "Mo 4d": 15, "the rest": 16}, "states_at_the_fermi_level_per_eV_per_atom_of_its_element": {"Ta 5d": 0.8, "Mo 4d": 0.5}}, "ground_state": {"method": "r²SCAN", "program": "our DFT code", "energy_above_hull_meV_per_atom": 10, "magnetic_order": "none"}, "notes_on_the_results": {"notes": ["Within 1.5 eV of the Fermi level the density of states, per eV and atom and averaged over about 0.1 eV, is highest (1.54) at −0.80 eV. It stays above half of that from −2.12 to +0.23 eV, which reaches beyond those 1.5 eV. Within 1.5 eV of the Fermi level it is lowest (0.33) at +1.25 eV."]}, "run_times": {"this_property": ["Our DFT code, r²SCAN single point with density of states (8 atoms, 392 k-points, 2,184-point k-mesh for the density of states): 32 s on 16 vCPUs (AMD EPYC)."]}}